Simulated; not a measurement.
{"formula": "Ni2ZrSn", "space_group": "Fm-3m", "property": "surface energy and work function", "of": {"face": "(1 0 0)", "terminations": ["2 Ni, with ZrSn at 1.57 Å beneath it as cut", "ZrSn, with 2 Ni at 1.57 Å beneath it as cut"]}, "method": {"name": "r²SCAN on a slab", "program": "dft", "known_error": "In our r²SCAN tests, work functions were 0.2 eV too low on average and up to 0.7 (37 faces of 16 crystals), and five elements' mean surface energies within 21% of measurement; compounds' are untested."}, "notes": ["The slab has no spin, so any moment that Ni would take up at the face is left out.", "The surface stress is rough: in our test on one face of a metal, it went from 0.8 to 1.9 N/m with the mesh and the thickness.", "The cut breaks 20.4 Ni–Sn (2.71 Å), 20.4 Ni–Zr (2.71 Å), 10.2 Ni–Ni (3.13 Å) and 10.2 Zr–Sn (3.13 Å) bonds per nm², for the two new faces together.", "The slab's two sides differ, so its energy and stress are their means, and any pair of numbers is in the order of the terminations.", "The slab is bare and stoichiometric. A learned potential (PET-OMat) chose its cut and starting positions, from which r²SCAN relaxed it, with its middle held. A reconstruction may have been missed, and no other thickness was tried.", "The values leave out spin–orbit coupling.", "The remaining notes are on the crystal's structure and ground state.", "A real form can lie above another if it is made at high pressure or temperature. DFT can also misrank two forms, as r²SCAN puts rutile above anatase, and hcp Co above bcc."], "values": {"mean_surface_energy_J_per_m2": 1.91, "work_function_eV": [4.43, 3.55], "mean_tensile_surface_stress_averaged_over_directions_N_per_m": 1.8, "outer_atoms_move_out_from_slab_middle_A": [{"Ni": -0.23}, {"Zr": -0.06, "Sn": 0.04}]}, "structure": {"cell": {"a": 6.264}, "sites": [["Ni", "8c", 0.25, 0.25, 0.25], ["Zr", "4a", 0, 0, 0], ["Sn", "4b", 0.5, 0.5, 0.5]], "relaxed_in": "r²SCAN", "starting_structure": "a measured one from the Crystallography Open Database", "slab": {"atoms": 20, "thickness_A": 15.7, "surface_cell": {"a": 4.43, "b": 4.43, "gamma": 90.0}}}, "ground_state": {"method": "r²SCAN", "program": "dft", "energy_above_hull_meV_per_atom": 76, "magnetic_order": "none"}, "notes_on_the_results": {"notes": ["Another cut of this face gives 1.94 J/m².", "The remaining notes are on the crystal's structure and ground state.", "Another structure of this formula, one from Alexandria in space group P6_3/mmc, lies 31 meV per atom below the crystal."]}, "run_times": {"this_property": ["The learned potential PET-OMat, first guess at the structure, which DFT may not use (4 atoms): 10 s on 4 vCPUs (AMD EPYC).", "The learned potential PET-OMat, screening and relaxations of candidate slabs, 3 runs (at most 112 atoms): from 24 s (1 face) to 1.9 min (8 faces) on 16 vCPUs (AMD EPYC), summing to 2.8 min.", "r²SCAN relaxation in a fixed cell, 5 runs (cell with vacuum): from 23 s (16 atoms, 81 k-points, 5 steps) to 53 s (40 atoms, 45 k-points, 5 steps) on 16 vCPUs (AMD EPYC), summing to 2.9 min.", "r²SCAN single point, 7 runs: from 13 s (16 atoms, 169 k-points, cell with vacuum) to 59 s (40 atoms, 91 k-points, cell with vacuum) on 16 vCPUs (AMD EPYC), summing to 4.1 min.", "r²SCAN single point, 3 runs (4 atoms): from 25 s (3,042 k-points) to 57 s (3,510 k-points) on 4 vCPUs (AMD EPYC), summing to 1.9 min.", "Together these used 2.7 vCPU-hours.", "These runs were for 5 cuts of its faces together."]}}